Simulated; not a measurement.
{"formula": "BaSr2Au2", "space_group": "P2_1/m", "property": "Bader charges", "method": {"name": "r²SCAN, with Bader's analysis of the density", "program": "our DFT code", "known_error": "In our tests on over 100 crystals, our DFT code's and VASP's mean charges of an element differed by 0.01 e in the median, and by about 0.3 e at most, in perchlorates, where our DFT code's match a calculation with all the electrons."}, "notes": ["Sites are numbered by element in the order of the structure's list, and are given only where an element's atoms differ by 0.05 e or more.", "A Bader charge is not an oxidation state: in a salt it's usually smaller, and in an alloy it also counts how the atoms share the space.", "Our own script averages the atoms' charges, and gives any maximum of the density on a bond between two like atoms of a non-metal or metalloid to those atoms.", "Electrons between the atoms, as in an electride, count as an atom's unless the density has a maximum there.", "The values leave out spin–orbit coupling."], "values": {"mean_charges_e": {"Ba": 1.06, "Sr": 1.23, "Au": -1.76}, "charges_of_unlike_sites_e": {"Au1": -2.03, "Au2": -1.49}, "mean_basin_volumes_Å3": {"Ba": 34.7, "Sr": 25.4, "Au": 47.8}}, "structure": {"cell": {"a": 6.082, "b": 5.019, "c": 12.006, "beta": 99.01}, "sites": [["Ba", "2e", 0.0907, 0.25, 0.2858], ["Sr", "2e", 0.2556, 0.25, 0.9694], ["Sr", "2e", 0.3918, 0.25, 0.6186], ["Au", "2e", 0.7244, 0.25, 0.8657], ["Au", "2e", 0.8594, 0.25, 0.5191]], "relaxed_in": "r²SCAN", "starting_structure": "a calculated one from the Alexandria database"}, "ground_state": {"method": "r²SCAN", "program": "our DFT code", "energy_above_hull_meV_per_atom": 27, "magnetic_order": "none"}, "run_times": {"this_property": ["Our DFT code, r²SCAN single point with Bader charges (10 atoms, 240 k-points): 14 s on 16 vCPUs (AMD EPYC)."]}}